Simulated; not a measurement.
{"formula": "AgCl", "space_group": "Fm-3m", "property": "relaxed structure and ground state", "method": {"name": "B3LYP", "program": "dft", "in_general": "The crystal is relaxed with density functional theory in a plane-wave PAW code, using B3LYP, a hybrid functional that was fitted to molecules, with a fifth of exact exchange, with spin. DFT starts from a learned potential's guess (PET-MAD or PET-OMat) where that lies near the starting structure, and from the starting structure too where the guess goes far. A few collinear magnetic orders are tried wherever a moment survives, and the relaxation keeps the starting symmetry unless such an order lowers it. All this is at 0 K, for perfectly ordered crystals, without zero-point energy, spin–orbit coupling, a Hubbard U or long-range dispersion forces. Here r²SCAN relaxes each crystal first and searches its magnetic orders. B3LYP then relaxes it again on a coarser k-mesh, and its energy is corrected to the usual mesh by the change that r²SCAN shows between the two. In HSE06, where we tested it, that leaves an error of about 2 meV per atom in an insulator, and up to 20 in a metal. Where both functionals give a crystal no moments and a gap of over 0.15 eV, and r²SCAN shows that the coarser mesh displaces its structure, that is corrected in the same way."}, "values": {"volume_Å3_per_atom": 23.37, "density_g_per_cm3": 5.09, "formation_energy_eV_per_atom": -0.648, "band_gap_eV": 2.73, "least_direct_gap_eV": 4.51, "magnetic_order": "none"}, "structure": {"cell": {"a": 5.718}, "sites": [["Ag", "4a", 0, 0, 0], ["Cl", "4b", 0.5, 0.5, 0.5]], "relaxed_in": "B3LYP", "starting_structure": "a measured one from the Crystallography Open Database", "before_relaxation": {"space_group": "Fm-3m", "cell": {"a": 5.546}, "sites": [["Ag", "4a", 0, 0, 0], ["Cl", "4b", 0.5, 0.5, 0.5]]}}, "measured": ["Measured at an unlisted temperature: a = 5.546 Å (Hull and Keen, Physical Review B, 1999; COD 9011666). The relaxed volume is 9.6% larger."], "notes_on_the_results": {"notes": ["Relaxed AgCl: space group Fm-3m, 2 atoms in the primitive cell, 23.37 Å³ per atom, 5.09 g/cm³", "Neighbours: Ag has 6 Cl at 2.86 Å [AgCl₆ octahedron]. Cl has 6 Ag at 2.86 Å.", "Formation energy: −0.648 eV per atom, from fcc Ag (space group Fm-3m) and Cl₂ molecules.", "Magnetism: no moments.", "r²SCAN had relaxed the crystal to 21.32 Å³ per atom.", "Band gap (B3LYP): 2.73 eV, indirect, from L to Γ. The least direct gap is 4.51 eV, at a point near k = (0.1, 0.09, 0). On this structure r²SCAN's gap is 1.50 eV, and its least direct gap is 3.28 eV. Here k is in the reciprocal axes of the conventional cell."]}, "run_times": {"this_calculation": ["r²SCAN single point, 4 runs (2 atoms): from 1 s to 2 s (both of those: 1,024 k-points) on 4 vCPUs, summing to 6 s.", "r²SCAN relaxation (2 atoms, 6×6×6 k-mesh, 4 steps): 1 s on 4 vCPUs (AMD EPYC 9R45).", "B3LYP relaxation (2 atoms, 5×5×5 k-mesh, 4 steps): 10 s on 16 vCPUs (Intel Xeon).", "r²SCAN single point with band energies, 5 runs (2 atoms, 6×6×6 k-mesh): from 1 s (bands at 51 k-points) to 4 s (bands at 12 k-points) on 4 vCPUs, summing to 9 s.", "B3LYP single point with band energies (2 atoms, 7×7×7 k-mesh, bands at 2 k-points): 7 s on 16 vCPUs (Intel Xeon).", "Together these used 5.6 vCPU-minutes."]}}